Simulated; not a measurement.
{"material": "amorphous Hf oxynitride with 43% N", "nominal_atomic_percent": {"Hf": 37.79, "N": 26.75, "O": 35.46}, "how_its_cells_were_made": "The learned potential PET-MAD-S 1.6 cooled 6 melts of about 100 atoms (starting temperature 4400 to 4500 K) at 96 to 99 K/ps, with its pressure corrected to DFT's, to 45% of their starting temperature, and then to 300 K in a few ps. VASP, in r²SCAN+rVV10 without spin, then relaxed each glass's atoms and volume at 0 K. Springs kept the hot anions from pairing. So fast a quench leaves more disorder than a real glass has, and the composition may really crystallise or unmix.", "cell": "Number 2 of 6. One cell's values scatter about the glass's.", "atoms_in_the_cell": {"Hf": 37, "N": 26, "O": 35}, "structure": {"method": "A learned potential's quench, last relaxed in r²SCAN+rVV10 by our DFT code.", "cubic_cell_side_angstrom": 10.831, "positions_angstrom": {"Hf": [[4.25, 2.64, 6.56], [2.17, 1.58, 0.74], [1.35, 0.69, 5.3], [10.38, 3.78, 5.95], [2.86, 8.7, 5.18], [1.89, 5.78, 6.85], [6.35, 1.77, 10.2], [7.85, 5.43, 2.51], [7.68, 7.34, 7.1], [4.96, 3.2, 1.83], [9.75, 1.17, 0.03], [9.03, 0.81, 5.89], [2.73, 7.53, 9.58], [4.97, 5.79, 6.77], [2.1, 3.41, 3.86], [4.08, 0.07, 3.08], [6.97, 2.96, 4.57], [3.72, 3.86, 9.49], [7.05, 3.32, 7.64], [1.4, 9.55, 1.83], [0.99, 6.65, 3.61], [0.86, 2.56, 8.61], [9.17, 8.87, 4.05], [7.35, 0.4, 2.77], [0.55, 4.47, 0.68], [7.53, 9.83, 9.28], [0.1, 8.77, 6.84], [6.13, 10.57, 6.15], [10.36, 7.88, 9.78], [9.42, 4.78, 9.02], [9.8, 2.77, 3.01], [4.73, 9.33, 0.21], [6.0, 6.23, 10.25], [7.65, 8.3, 1.29], [6.11, 8.11, 3.94], [3.69, 6.34, 2.1], [3.73, 0.47, 8.89]], "N": [[0.51, 0.34, 1.16], [7.56, 6.26, 0.72], [1.02, 4.92, 4.86], [7.03, 9.24, 7.42], [5.87, 3.95, 6.03], [2.06, 3.57, 10.54], [0.48, 4.49, 7.73], [5.96, 9.48, 2.16], [6.55, 3.87, 2.83], [4.16, 7.21, 0.27], [7.23, 1.51, 6.57], [7.48, 9.93, 4.67], [0.34, 2.27, 4.46], [3.26, 10.37, 1.27], [2.77, 7.6, 3.39], [10.3, 3.01, 10.14], [8.13, 0.88, 9.68], [8.51, 1.55, 4.11], [10.56, 1.82, 6.98], [3.51, 9.29, 9.26], [8.0, 7.39, 3.24], [5.64, 10.76, 9.75], [6.37, 6.06, 8.23], [2.21, 10.35, 3.84], [3.4, 5.71, 8.51], [5.32, 2.69, 8.52]], "O": [[9.89, 9.4, 8.38], [8.75, 4.41, 7.09], [6.31, 6.96, 5.65], [7.7, 3.81, 9.53], [0.99, 2.99, 2.1], [3.6, 7.22, 6.29], [4.36, 0.54, 6.93], [1.58, 5.77, 1.89], [9.33, 7.81, 5.89], [5.48, 6.56, 2.89], [6.49, 8.31, 10.36], [10.57, 5.91, 10.36], [4.74, 9.5, 4.81], [3.34, 4.48, 6.13], [10.39, 10.18, 5.31], [8.73, 9.86, 2.27], [1.15, 7.47, 5.57], [4.07, 1.92, 10.64], [6.11, 1.51, 1.41], [2.92, 2.0, 5.12], [5.69, 1.26, 4.08], [3.4, 1.93, 2.49], [8.95, 8.96, 10.7], [3.65, 4.42, 2.85], [5.07, 4.46, 0.2], [0.03, 8.29, 2.97], [2.84, 2.58, 8.0], [1.81, 9.91, 6.58], [1.21, 8.26, 0.09], [1.03, 7.47, 8.22], [9.03, 6.8, 8.58], [8.83, 4.07, 4.44], [9.67, 4.61, 2.02], [1.75, 0.91, 9.58], [8.75, 1.73, 1.58]]}}, "density": {"method": "The volume that VASP's r²SCAN+rVV10 gave after the learned potential's quench.", "known_error": "It was 4% from the measured density (root mean square) in 45 oxide glasses and dense films.", "g_per_cm3": 9.84}, "thermal_conductivity": {"method": "Calculated by the harmonic theory of Allen and Feldman, in r²SCAN+rVV10 without spin, by our plane-wave PAW DFT code. That relaxed the cell's atoms again at its volume, to 0.003 eV/Å, and found its force constants by perturbation theory, at 500 eV and Γ. They were interpolated to 4×4×4 wavevectors, with the long-ranged forces of the Born charges. A mode's diffusivity sums its couplings to the others by the heat flux, and we gave that sum's delta function a Gaussian's standard deviation of 1.1 meV, which is four spacings of the lower half of the modes. The modes have Bose–Einstein statistics, and the structure is frozen at every temperature. Anharmonicity, the long free paths of sound waves, any electrons' heat and a film's interfaces are left out.", "known_error": "It usually reads low, and it failed its check on films. For about 55 bulk oxide glasses at room temperature, it gave a median 0.8 of the measured value, and 0.65 to 1.1 for eight in ten. About a quarter of those were measured as diffusivities, which we multiplied by our own heat capacities. For 19 oxide and nitride films the median was 0.8 too, but that range was 0.5 to 1.6, and it predicted the changes between one laboratory's films no better than assuming none. In–Zn and In–Ga–Zn oxides read 0.45 to 0.75, and no oxide of Hf or Zr could be checked. Other temperatures are nearly unchecked, and the cold values can be much lower still, as Si₃N₄'s was at 100 K.", "cautions": ["Some of these results are doubtful; see the notes after them."], "at_300_k_w_per_m_k": 0.804, "along_x_y_and_z_at_300_k_w_per_m_k": [0.832, 0.761, 0.819], "by_temperature_w_per_m_k": {"100 K": 0.405, "150 K": 0.546, "200 K": 0.658, "250 K": 0.742, "300 K": 0.804, "400 K": 0.883, "500 K": 0.927, "600 K": 0.954}, "notes_on_the_results": {"cautions": ["In this cell, the Bragg reflections are near or over our limit for a glass, so there may be some crystalline order."]}}, "dielectric_response": {"method": "Perturbation theory in r²SCAN+rVV10 by our DFT code, on a shifted 2×2×2 mesh, with the ions' part from the harmonic modes at Γ. One soft mode can dominate that part in a cell.", "known_error": "These weren't themselves checked against measurements. In 356 oxide cells both constants were a median 2% above those of a method in VASP, whose static constant erred by about 25% against measured oxides. That one was 1.6 to 1.8 times too high for five of nine films with much La or Zr, and only 0.4 to 0.6 of the four highest measured constants, those of Nb₂O₅, SrTa₂O₆, LaLuO₃ and a bismuth borate.", "electronic_dielectric_constant": 5.66, "static_dielectric_constant": 25.7, "mean_born_charges_e": {"Hf": 4.88, "N": -3.28, "O": -2.73}}, "run_times": ["r²SCAN+rVV10 relaxation, perturbation theory with a field and Allen–Feldman sums in our DFT code (98 atoms): 924 s on 16 vCPUs (AMD EPYC)."]}